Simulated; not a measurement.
{"formula": "YCuTeS", "space_group": "P2_1/c", "property": "point defect", "of": {"defect": "Fe on Cu's site"}, "method": {"name": "HSE06 supercell at one k-point, with the atoms held where r²SCAN left them after a search in PBEsol, and corrected for its size", "program": "VASP 6.6.1, with our DFT code for the band gap and the permittivities, and pydefect 0.10.1 for the correction", "known_error": "Twelve levels of V to Ni in five semiconductors, none an oxide or halide, lay 0.2 eV too near the valence band on average and up to 0.75."}, "notes": ["Charges from +3 to −3 were calculated, in a supercell of 48 atoms whose images lie 9.7 Å apart. There, at one mean-value k-point, away from Γ, VASP relaxed 42 defect structures with PBEsol, and then, with r²SCAN, the best at each charge that the defect held. A relaxation stops, often at its first step in the second functional, once it is predicted to gain under 4 meV more in the first or 8 meV in the second, and that gain is counted. One that runs out of steps may have up to 50 meV left. The size correction (after Kumagai and Oba) uses a static permittivity of 20 to 37 by axis.", "Where Fe has a partly filled d or f shell, its levels are less sure, since its structures and spins come from semilocal functionals, and a hybrid too can misplace such a shell.", "Only the nearest neighbours are listed, so longer bonds may be left out.", "The remaining notes are on the crystal's structure and ground state.", "r²SCAN puts Cu's and Ag's filled d levels too high, so such a compound's gap is typically 0.6 to 1.1 eV too narrow, and can close.", "With spin–orbit coupling a gap in r²SCAN is usually too narrow, so it needn't be nearer the real one than the gap without."], "values": {"host_band_gap_eV": 1.13, "stable_charges": [1, 0], "transition_levels": [{"charges": "+1/0", "above_valence_band_eV": 0.77, "below_conduction_band_eV": 0.36}]}, "structure": {"cell": {"a": 6.309, "b": 7.42, "c": 7.441, "beta": 92.73}, "sites": [["Y", "4e", 0.1377, 0.0227, 0.2699], ["Cu", "4e", 0.4229, 0.6543, 0.4637], ["Te", "4e", 0.3791, 0.1115, 0.7242], ["S", "4e", 0.0774, 0.7322, 0.4993]], "relaxed_in": "r²SCAN", "starting_structure": "a guess, made by putting other elements into another crystal's structure, and relaxing or resizing it with learned potentials"}, "ground_state": {"method": "r²SCAN", "program": "our DFT code", "energy_above_hull_meV_per_atom": 35, "magnetic_order": "none"}, "notes_on_the_results": {"notes": ["VASP then ran HSE06 on six of the defect's structures and on the perfect cell, with the atoms held. Those are the states that were stable in r²SCAN or might become so, with any other spin that lay lowest in PBEsol but that neither of the two could hold, and the hybrid hasn't tested any other charge. The valence-band top is the perfect cell's highest level, moved by r²SCAN's step from its k-point to the true top, and the gap of 1.1 eV is HSE06's by our DFT code. These values leave out spin–orbit coupling, which narrows the ground state's gap by 0.10 eV.", "As the Fermi level rises through the gap, the defect's charge goes from +1 to 0. (+1/0) lies 0.77 eV above the valence-band top and 0.36 eV below the conduction-band bottom. No negative state was found to be stable in the gap (though the crossing (0/−1) lies only 0.36 eV inside the conduction band).", "Counting from the valence-band top, the study from r²SCAN's energies, in the same gap, has (+2/+1) at 0.20 eV; (+1/0) at 0.71 eV.", "At a charge of +1, with four unpaired electrons and 92% of the atoms' spin on one Fe, it has 1 S at 2.31 Å, 3 Te at 2.55 to 2.69 Å and 1 Cu at 2.64 Å, where Cu had 1 S at 2.28 Å, 1 Cu at 2.54 Å and 3 Te at 2.59 to 2.66 Å. At a charge of 0, with three unpaired electrons and 96% of the atoms' spin on one Fe, it has 1 S at 2.31 Å, 1 Cu at 2.54 Å and 3 Te at 2.60 to 2.71 Å, where Cu had 1 S at 2.28 Å, 1 Cu at 2.54 Å and 3 Te at 2.59 to 2.66 Å.", "In HSE06 some of the charge is in a band at a charge of +3 and −3, so those are left out."]}, "run_times": {"this_property": ["Our DFT code, r²SCAN single point (16 atoms, 36 k-points): 15 s on 4 vCPUs (Intel Xeon).", "Our DFT code, HSE06 single point with band energies (16 atoms, 54 k-points, bands at 1 k-point): 4.4 min on 16 vCPUs (AMD EPYC).", "Our DFT code, HSE06 single point (16 atoms, 54 k-points): 3.6 min on 16 vCPUs (AMD EPYC).", "Our DFT code, r²SCAN single point with band energies (16 atoms, 54 k-points, bands at 4 k-points): 19 s on 4 vCPUs (Intel Xeon).", "Our DFT code, r²SCAN DFPT Γ-point phonons, permittivity and Born charges with their ground state (16 atoms, 108 k-points, 441-point k-mesh for the density and further k-points of its own for the field's response): 6.4 min on 16 vCPUs (AMD EPYC).", "pydefect, finite-size charge corrections, 50 runs: 2 to 4 s each on 4 vCPUs, summing to 2.1 min.", "Its runs, timed or not, include those on the perfect crystal, and the semilocal search for the defect's structures."]}}